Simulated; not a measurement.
{"formula": "MnGe13Si17P", "space_group": "Pm", "property": "magnetic ground state among collinear orders", "method": {"name": "r²SCAN", "program": "dft", "known_error": "On insulators without a U in our tests, it told rightly whether a magnet has a net moment or is an antiferromagnet in 124 of 135, missed measured ordered moments by 0.4 μB on average, and gave an order to 9 of 22 that really have none. Its competing phases and elements may have used any of our builds. Put on one zero, their energies agreed within 0.13 meV per atom in nine of ten, but about one magnetic run in fifty ended in another state."}, "notes": ["The moments are spins alone, and a site's is that within a sphere whose radius is about 0.4 of its atom's shortest bond.", "A label such as Si6 counts that element's sites, in the structure's order."], "caution": "Some of these results are doubtful; see the notes after them.", "values": {"magnetic_order": "antiferromagnetic", "kind_of_order_is_decided_in_this_method": true, "net_moment_μB_per_formula_unit": 0.0, "site_moments_μB": {"Mn": [3.47, -3.47], "Si6": [0.07, -0.07], "Si10": [0.1, -0.1]}, "list_of_orders": [{"order": "the ground state's order (spins opposed in all of the Mn–Mn pairs at 3.92 Å, none at 5.57 Å and none at 31.03 Å)", "energy_meV_per_magnetic_atom": -92}, {"order": "spins opposed in all of the Mn–Mn pairs at 3.92 Å, none at 5.57 Å and all at 31.03 Å", "energy_meV_per_magnetic_atom": -89}, {"order": "spins opposed in all of the Mn–Mn pairs at 3.92 Å, all at 5.57 Å and all at 31.03 Å", "energy_meV_per_magnetic_atom": -85}, {"order": "spins opposed in all of the Mn–Mn pairs at 3.92 Å, all at 5.57 Å and none at 31.03 Å", "energy_meV_per_magnetic_atom": -83}, {"order": "parallel spins", "energy_meV_per_magnetic_atom": 0}]}, "structure": {"cell": {"a": 5.581, "b": 3.918, "c": 30.916, "beta": 90.45}, "sites": [["Mn", "1a", -0.0259, 0, -0.0018], ["Ge", "1a", 0.0214, 0, 0.6246], ["Ge", "1a", 0.0327, 0, 0.8787], ["Ge", "1a", 0.0115, 0, 0.1208], ["Ge", "1a", 0.2634, 0, 0.4359], ["Ge", "1a", 0.2747, 0, 0.69], ["Ge", "1b", 0.5028, 0.5, 0.1856], ["Ge", "1b", 0.5217, 0.5, 0.9388], ["Ge", "1b", 0.5248, 0.5, 0.4358], ["Ge", "1b", 0.5343, 0.5, 0.6891], ["Ge", "1b", 0.7528, 0.5, 0.1212], ["Ge", "1b", 0.7659, 0.5, 0.2495], ["Ge", "1b", 0.7771, 0.5, 0.5012], ["Ge", "1b", 0.7876, 0.5, 0.7544], ["Si", "1a", 0.0126, 0, 0.372], ["Si", "1a", 0.037, 0, 0.7544], ["Si", "1a", 0.0271, 0, 0.5006], ["Si", "1a", 0.0167, 0, 0.2486], ["Si", "1a", 0.2542, 0, 0.1858], ["Si", "1a", 0.279, 0, 0.9434], ["Si", "1a", 0.2673, 0, 0.3109], ["Si", "1a", 0.2789, 0, 0.5623], ["Si", "1a", 0.2896, 0, 0.8159], ["Si", "1a", 0.2608, 0, 0.0573], ["Si", "1b", 0.5198, 0.5, 0.5634], ["Si", "1b", 0.5103, 0.5, 0.3118], ["Si", "1b", 0.5304, 0.5, 0.8166], ["Si", "1b", 0.4932, 0.5, 0.0591], ["Si", "1b", 0.7719, 0.5, 0.6248], ["Si", "1b", 0.7844, 0.5, 0.8778], ["Si", "1b", 0.7703, 0.5, 0.3724], ["P", "1b", 0.7466, 0.5, 0.0034]], "relaxed_in": "r²SCAN", "starting_structure": "a calculated one from the Open Quantum Materials Database"}, "ground_state": {"method": "r²SCAN", "program": "dft", "energy_above_hull_meV_per_atom": 53}, "notes_on_the_results": {"notes": ["By their coarse meshes of k-points, the list's energies can be several meV off.", "Spins are opposed in all of the Mn–Mn pairs at 3.92 Å and in none at 5.58 Å. The spins form alternating (010) layers, 3.9 Å apart.", "This is the lowest state found from eight collinear starts. The list's distances and energies, per Mn, are from rougher runs with fewer k-points, on the structure relaxed from parallel spins. With the two compared states relaxed and with the full k-points, this state lies 106 meV per Mn below parallel spins. The list leaves out further states, from −0.2 up.", "Calculated moments can open a gap as narrow as this crystal's in one that is really a metal, as r²SCAN's do in TaSe₂, though a real gap may also be wider."]}}